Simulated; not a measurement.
{"property": "adsorption energy", "adsorbate": "C2H4", "adsorbate_name": "ethylene", "adsorbate_formula": "C2H4", "surface": "bare Ir(111)", "series": ["Adsorption of the C2 hydrocarbons on bare Ir(111), changing the order of the C–C bond", "Adsorption of C2H4 on the close-packed faces of bare metals, changing the metal"], "definition": "The energy of the slab with one adsorbate, less those of the relaxed clean slab and the free adsorbate, so that a negative one means binding. It has no zero-point, thermal or spin–orbit term.", "method": "Plane-wave PAW DFT, with a dipole correction and Gaussian smearing of 0.2 eV, extrapolated to none. r²SCAN+rVV10 relaxed the slabs at a cutoff of 570 eV with a shifted 2×2 mesh, and their energies are single points with a shifted 3×3 mesh. rev-vdW-DF2, vdW-DF2 and RPBE each relaxed the lowest structure and its references again, with no search of its own (so a looser form may be lower in it) and with the slab scaled to its own lattice, at 510 eV (570 for vdW-DF2). The free adsorbate is in a box, at Γ with 0.01 eV of smearing. The DFT code's cutoffs are the middle of a smooth edge, and its single points have its search for lower electronic states. The slab's runs have no spin.", "slab": "The slab was cut from the bulk crystal, with 4 atomic layers. The lowest 2 are held at the bulk's places. Its cell has 64 Ir, and one adsorbate on one side, which is 0.98 per nm².", "search": "The learned potential PET-MAD with D3 and another learned potential proposed poses from 208 starts and 48 further moves. DFT took a few steps in 8 trials, and went on to relax 3. The search was for the whole molecule, and didn't look for its reactions, whose products may lie much lower. Starts were put in contact, so a barrier may lie between the gas and a structure here.", "known_errors": "Against 16 measured energies of NH₃ and small organic molecules on Cu, Ag, Au and Pt, r²SCAN+rVV10 failed our check. It missed them by 0.22 eV on average (31% of their mean), always binding too strongly, and changes between like cases by 0.22 eV (42%). The other methods' errors in the energies were 11% in rev-vdW-DF2, 34% in vdW-DF2 and 55% in RPBE (4 cases). Against the RPA on its own structures, on Cu, Ru, Mo and TiN, r²SCAN+rVV10 bound molecules more strongly by 0.42 eV on average (44%, in 38 cases), and atoms and radicals by 0.45 eV (12%, in 17). rev-vdW-DF2 did so by 21% and 13%. In 70 random cases, two searches that were at least as thorough as this one differed by over 0.05 eV in five (by up to 1.2 eV, or about 50%), and in a sixth only one of them found a minimum with the molecule whole. So a lower structure is missed in a few per cent or more. In 25 cases, 1.3 to 2 times the area moved the energy by 0.02 eV on average (1%), and 0.19 at most. On ten metallic faces two more held layers moved CO's and O's energies by 0.06 eV on average (2%), and by 0.13 at most. ", "adsorption_energy_eV": {"r²SCAN+rVV10": -1.45}, "log10_of_the_desorption_rate_per_s": {"about": "Only an estimate, which takes the binding energy for the barrier. Its prefactor of 1e15 per second is assumed, and could be off by two or three powers of ten. Each 0.1 eV of error in the energy is about another, and r²SCAN+rVV10 mostly binds too strongly, so the true rate is probably higher, and may lie outside the range. A reaction may come first.", "150 °C": {"r²SCAN+rVV10": -2, "range_over_the_functionals": [-2, 9]}, "300 °C": {"r²SCAN+rVV10": 2, "range_over_the_functionals": [2, 10]}}, "in_r²SCAN+rVV10": {"geometry": {"about": "A bond here is a distance within 0.4 Å of the sum of two covalent radii, or 0.3 Å with H.", "binding": "2 of its C are each bonded to 1 Ir of the surface.", "bonds_to_the_surface": {"adsorbate C (which had bonds to 1 C and 2 H) to surface Ir": {"ang": [2.13, 2.14], "bond_index_ICOBI": [0.63, 0.62]}}, "height_of_its_lowest_C_over_the_outermost_Ir_ang": 2.15, "its_most_changed_bonds_free_and_adsorbed_ang": {"C–C": [[1.325, 1.493]], "C–H": [[1.083, 1.091], [1.083, 1.091], [1.084, 1.091], [1.084, 1.09]]}, "largest_move_in_the_slab_but_for_H_ang": {"Ir": 0.11}, "shortest_distance_to_its_periodic_images_ang": 8.15}, "parts_of_the_energy_eV": {"straining_the_slab": 0.15, "straining_the_adsorbate": 1.68, "joining_the_two_in_those_shapes": -3.28}, "rVV10's_term_within_the_whole_eV": -0.31, "bader_charges_e": {"net_on_the_adsorbate's_atoms": -0.12, "at_its_closest_bonds_before_and_after": {"adsorbate C (which had bonds to 1 C and 2 H)": [-0.03, -0.11], "surface Ir": [-0.07, 0.07]}}, "dipole_of_the_free_adsorbate_debye": 0.0, "work_function_clean_and_covered_eV": [5.63, 5.21], "d_band_centre_of_the_clean_site_from_the_fermi_level_eV": {"Ir": -2.32}, "vibrations": {"about": "Harmonic and unscaled. The slab is fixed. Modes against the surface are rough, and those under 100 cm⁻¹ aren't listed.", "free_per_cm": [3224, 3194, 3133, 3119, 1683, 1470, 1380, 1245, 1078, 973, 967, 831], "adsorbed_per_cm": [3114, 3090, 3034, 3025, 1444, 1423, 1212, 1069, 1051, 988, 946, 751, 640, 537, 444, 173, 123, 113], "change_of_zero_point_energy_on_adsorption_eV": 0.05}, "other_relaxed_structures": [{"binding": "2 of its C are each bonded to 1 Ir of the surface.", "closest_bonds": ["adsorbate C (which had bonds to 1 C and 2 H) to surface Ir, 2.17 Å", "adsorbate C (which had bonds to 1 C and 2 H) to surface Ir, 2.18 Å"], "energy_from_the_same_zero_eV": -1.39}, {"binding": "1 of its C is bonded to 1 Ir of the surface; 1 of its C is bonded to 2 Ir of the surface; 1 of its H is bonded to 1 Ir of the surface.", "closest_bonds": ["adsorbate C (which had bonds to 1 C and 2 H) to surface Ir, 2.11 Å", "adsorbate C (which had bonds to 1 C and 2 H) to surface Ir, 2.14 Å"], "energy_from_the_same_zero_eV": -1.28}], "structure": {"about": "In Å, from the slab's nearest atom, with z along the outward normal.", "cell_ang": [[10.844, 0.0, 0.0], [-5.422, 9.391, 0.0], [0.0, 0.0, 28.0]], "adsorbate": ["C 0.28 -0.52 2.05", "C 1.05 -1.80 2.05", "H -0.72 -0.60 2.47", "H 0.82 0.32 2.49", "H 2.05 -1.72 2.47", "H 0.52 -2.64 2.49"], "nearest_atoms_of_the_slab": ["Ir 0.00 0.00 0.00", "Ir 1.34 -2.34 0.00", "Ir 2.74 0.02 -0.12", "Ir -1.41 -2.37 -0.12", "Ir -2.73 0.00 -0.11", "Ir 4.06 -2.35 -0.11", "Ir 1.34 2.36 -0.11", "Ir -0.02 -4.70 -0.11", "Ir -1.37 2.36 -0.11", "Ir 2.70 -4.70 -0.11"]}}, "as_the_other_functionals_relaxed_it": {"rev-vdW-DF2": {"lattice_longer_by_percent": 0.6, "bond_from_its_C_to_Ir_ang": 2.15}, "vdW-DF2": {"lattice_longer_by_percent": 4.0, "bond_from_its_C_to_Ir_ang": 2.21}, "RPBE": {"lattice_longer_by_percent": 1.4, "bond_from_its_C_to_Ir_ang": 2.16}}, "orbital_levels_from_the_vacuum_eV": {"about": "An empty level within 1.2 eV of the vacuum is left out.", "r²SCAN+rVV10": {"free_adsorbate": {"highest_filled": -6.95}}}, "runs_below": "They are those on the slab with its adsorbate, and any that ran out of memory. The references' had like inputs, and are left out with their warnings. The first steps were stopped after six on purpose, which the DFT code can call a failure.", "run_times": ["relaxations with a learned potential, and not DFT (70 atoms): 18 s on one shared H100.", "search for poses with the learned potential PET-MAD-S 1.6.0 and D3 (70 atoms): 489 s on 16 vCPUs (Intel Xeon).", "r²SCAN+rVV10 first steps from several poses in the DFT code, 2 runs (70 atoms): 710 to 2,792 s each on 8 vCPUs (AMD EPYC, Intel Xeon).", "r²SCAN+rVV10 relaxation (70 atoms): 258 s on 8 vCPUs (AMD EPYC).", "r²SCAN+rVV10 forces at displaced structures, for vibrations, in the DFT code (70 atoms): 2,695 s on 8 vCPUs (AMD EPYC).", "r²SCAN+rVV10 single point, 3 runs (70 atoms): 447 to 2,737 s each on 8 vCPUs (AMD EPYC, Intel Xeon).", "rev-vdW-DF2 relaxation (70 atoms): 89 s on 8 vCPUs (AMD EPYC).", "rev-vdW-DF2 single point (70 atoms): 96 s on 8 vCPUs (AMD EPYC).", "vdW-DF2 relaxation (70 atoms): 165 s on 8 vCPUs (Intel Xeon).", "vdW-DF2 single point (70 atoms): 123 s on 8 vCPUs (AMD EPYC).", "RPBE relaxation (70 atoms): 89 s on 8 vCPUs (AMD EPYC).", "RPBE single point (70 atoms): 193 s on 8 vCPUs (Intel Xeon)."]}